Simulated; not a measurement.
{"formula": "Cu3CoS4", "space_group": "I-42m", "property": "relaxed structure and formation energy", "method": {"name": "r²SCAN", "program": "dft", "known_error": "On magnetic metals in our tests, it missed measured formation enthalpies by 0.08 eV per atom and volumes by 2% on average. Its competing phases and elements may have used any of our builds. Put on one zero, their energies agreed within 0.13 meV per atom in nine of ten, but about one magnetic run in fifty ended in another state."}, "notes": ["A learned potential took the relaxation's first steps, and DFT finished it. No distortion of lower symmetry was looked for, except any that an order of spins or orbitals brings, so the crystal may be unstable against one.", "The hull is built from a list of measured and predicted phases of these elements, in the same method. Most of those were relaxed by a learned potential and then loosely by DFT, which in a few left the potential's cell as it was.", "In our tests the cohesive energies of 22 transition metals missed by 0.4 eV per atom on average, and a compound carries its elements' errors in proportion.", "The states at the Fermi level are averaged over about 0.1 eV.", "A label such as Cu1 counts that element's sites, in the structure's order.", "Our list of phases has no other structure of this formula, so none was compared.", "Without a U, r²SCAN can turn an insulating sulfide or selenide with moments into a metal, as r²SCAN did GaV₄S₈ in our tests, though most such metals had no gap in HSE06 either.", "r²SCAN can give a metal moments that are too large, or that the real one lacks, and can choose the wrong order."], "values": {"formation_energy_eV_per_atom": -0.345, "energy_above_hull_meV_per_atom": 37, "cohesive_energy_eV_per_atom": 3.87, "band_gap_eV": 0.0, "states_at_fermi_level_per_eV_per_atom": 0.75, "unenhanced_sommerfeld_coefficient_mJ_per_K2_per_mol_of_atoms": 1.78, "density_g_per_cm3": 4.58, "volume_Å3_per_atom": 17.14, "magnetic_order": "ferromagnetic", "kind_of_order_is_decided_in_this_method": true, "net_moment_μB_per_formula_unit": 1.59, "dimensions_of_bonding": 3, "is_polar": false, "nearest_neighbours_Å": {"Co–S": 2.18, "Cu–S": 2.25}, "neighbours": {"Cu1": "4 S at 2.25 Å [CuS₄ tetrahedron]", "Cu2": "4 S at 2.25 Å [CuS₄ tetrahedron]", "Co": "4 S at 2.18 Å [CoS₄ tetrahedron]", "S": "1 Co at 2.18 Å and 3 Cu at 2.25 Å"}, "shortest_distances_of_other_pairs_Å": {"Cu–Cu": 3.65, "Cu–Co": 3.65}, "lowest_mixture_of_other_formulas": [{"formula": "CuCo2S4", "space_group": "Fd-3m", "share_of_atoms": 0.438, "formation_energy_eV_per_atom": -0.516, "structure_is_from": "the Materials Project"}, {"formula": "Cu3S2", "space_group": "P-42_1m", "share_of_atoms": 0.312, "formation_energy_eV_per_atom": -0.267, "structure_is_by_analogy": true}, {"formula": "CuS", "space_group": "R-3m", "share_of_atoms": 0.25, "formation_energy_eV_per_atom": -0.293, "structure_is_from": "our own calculations"}], "energy_above_that_mixture_meV_per_atom": 37}, "structure": {"cell": {"a": 5.16, "c": 10.301}, "sites": [["Cu", "2a", 0, 0, 0], ["Cu", "4d", 0, 0.5, 0.25], ["Co", "2b", 0, 0, 0.5], ["S", "8i", 0.2442, 0.2442, 0.3776]], "relaxed_in": "r²SCAN", "before_relaxation": {"source": "a calculated one from the Alexandria database", "space_group": "I-42m", "cell": {"a": 5.212, "c": 10.182}, "sites": [["Cu", "2a", 0, 0, 0], ["Cu", "4d", 0, 0.5, 0.25], ["Co", "2b", 0, 0, 0.5], ["S", "8i", 0.2393, 0.2393, 0.3796]]}}, "notes_on_the_results": {"notes": ["Through its 4 S, each Cu shares corners with 8 Cu (Cu–S–Cu 108°) and 4 Co. Through its 4 S, Co shares corners with 12 Cu.", "The formation energy is relative to fcc Cu, ferromagnetic fcc Co (lower in r²SCAN than its usual form) and orthorhombic S₈.", "The CuS in the mixture lies 8 meV per atom below a measured form, which is in space group P6_3/mmc (COD 9009723).", "The relaxed crystal is itself among the listed phases, one built by analogy."]}, "run_times": {"relaxation_and_ground_state": ["The learned potential PET-OMat, first guess at the structure, which DFT may not use (8 atoms): 10 s on 4 vCPUs (AMD EPYC).", "r²SCAN single point, 9 runs: from 9 s (8 atoms, 245 k-points, light settings) to 47 s (8 atoms, 800 k-points, spin-polarised) on 4 vCPUs (AMD EPYC), summing to 3.0 min.", "r²SCAN single point, 7 runs (spin-polarised): from 15 s (16 atoms, 128 k-points, light settings) to 81 s (32 atoms, 256 k-points) on 16 vCPUs (AMD EPYC), summing to 4.0 min.", "r²SCAN relaxation, 6 runs (spin-polarised): from 12 s (8 atoms, 288 k-points, 5 steps) to 64 s (32 atoms, 72 k-points, 4 steps) on 16 vCPUs (AMD EPYC), summing to 3.0 min.", "r²SCAN relaxation (8 atoms, 245 k-points, 5 steps): 19 s on 4 vCPUs (AMD EPYC).", "r²SCAN relaxation, 2 runs (spin-polarised, 4 steps): 2.7 min (16 atoms, 150 k-points) and 12 min (32 atoms, 72 k-points) on 16 vCPUs (AMD EPYC).", "r²SCAN single point, 2 runs (spin-polarised): 2.0 min (16 atoms, 384 k-points) and 8.6 min (32 atoms, 196 k-points) on 16 vCPUs (AMD EPYC).", "r²SCAN single point (32 atoms, 196 k-points, spin-polarised): 11 min on 32 vCPUs (AMD EPYC).", "r²SCAN single point with band energies (8 atoms, 1,024 k-points, bands at 153 k-points, spin-polarised): 27 s on 16 vCPUs (AMD EPYC).", "Together these used 15 vCPU-hours."]}}